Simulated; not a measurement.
{"formula": "Zn2InAsO6", "space_group": "C2/c", "property": "Bader charges", "method": {"name": "r²SCAN, with Bader's analysis of the density", "program": "our DFT code", "known_error": "In our tests on over 100 crystals, our DFT code's and VASP's mean charges of an element differed by 0.01 e in the median, and by about 0.3 e at most, in perchlorates, where our DFT code's match a calculation with all the electrons."}, "notes": ["A Bader charge is not an oxidation state: in a salt it's usually smaller, and in an alloy it also counts how the atoms share the space.", "Our own script averages the atoms' charges, and gives any maximum of the density on a bond between two like atoms of a non-metal or metalloid to those atoms.", "The remaining notes are on the crystal's structure and ground state.", "The gap of an oxide of Zn, Cd, In or tetravalent Sn in r²SCAN is often half the real one."], "structure": {"cell": {"a": 9.449, "b": 9.029, "c": 5.34, "beta": 97.03}, "sites": [["Zn", "8f", 0.1768, 0.0937, 0.2956], ["In", "4e", 0, 0.4096, 0.25], ["As", "4e", 0, 0.7735, 0.25], ["O", "8f", 0.1026, 0.2453, 0.0578], ["O", "8f", 0.1126, 0.3956, 0.6337], ["O", "8f", 0.1236, 0.0983, 0.6407]], "relaxed_in": "r²SCAN", "starting_structure": "a calculated one from the Alexandria database"}, "values": {"mean_charges_e": {"Zn": 1.35, "In": 1.96, "As": 2.84, "O": -1.25}, "mean_basin_volumes_Å3": {"Zn": 10.4, "In": 11.6, "As": 6.2, "O": 12.4}}, "ground_state": {"method": "r²SCAN", "program": "our DFT code", "energy_above_hull_meV_per_atom": 50, "magnetic_order": "none"}, "run_times": {"this_property": ["Our DFT code, r²SCAN single point with Bader charges (20 atoms, 180 k-points): 12 s on 16 vCPUs (AMD EPYC)."]}}